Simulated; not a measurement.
{"formula": "La5NiZn2", "space_group": "Pbam", "property": "optical response and colour of a metal", "method": {"name": "r²SCAN", "program": "dft", "known_error": "In our tests on 21 metals, its reflectance near 633 nm missed the measured one by 4 percentage points in the median, but by 19 to 28 in copper, TiN and AuAl₂, and in an earlier test by 38 in VN."}, "notes": ["The spectrum is that of independent particles, without local fields or spin–orbit coupling. The free electrons' damping isn't calculated, but taken as 0.1 eV. The transitions between bands are smeared by 0.1 eV, and their lifetimes, which would smooth peaks and dips, are left out.", "A reflectance is a flat surface's at normal incidence, and the colour is that of its mirror reflection in daylight. They and ε are means over polarisations. The film is free-standing and has that mean ε, and the sunlight is AM1.5G. The sphere is far smaller than the wavelength, and a value for a range is a mean over photon energy.", "r²SCAN misplaces the f levels of La, so the transitions from or to them are unreliable.", "The lowest plasmon is taken as the first energy at which ε₁ rises through zero with an ε₂ under 2, or under 5 if that zero is sharp. The strongest peak of energy loss can lie far higher. Over 8 eV ε₁ often grazes zero, so the plasmon can be many eV wide, and another zero could have counted. Its energy hasn't been tested against measurement."], "structure": {"cell": {"a": 7.977, "b": 11.504, "c": 5.046}, "sites": [["La", "2a", 0, 0, 0], ["La", "4g", 0.1484, 0.3066, 0], ["La", "4h", 0.1691, 0.5975, 0.5], ["Ni", "2c", 0, 0.5, 0], ["Zn", "4h", 0.071, 0.8568, 0.5]], "relaxed_in": "r²SCAN", "starting_structure": "a guess, made by putting other elements into a known structure and scaling its cell"}, "values": {"unscreened_plasma_energy_of_free_electrons_eV": 1.97, "least_unscreened_plasma_energy_over_polarisations_eV": 1.56, "polarisation_of_plasmon_and_onset": "along c", "lowest_plasmon_eV": 11.26, "interband_onset_eV": null, "reflectance_percent": {"450 nm": 54, "550 nm": 62, "633 nm": 60, "650 nm": 61}, "permittivity_at_633_nm": {"ε1": -5.9, "ε2": 21}, "interband_ε2": {"0.5 eV": 69, "0.75 eV": 51, "1 eV": 45, "1.25 eV": 38, "1.5 eV": 30, "2 eV": 21, "3 eV": 10, "5 eV": 4.9}, "plasmonic_quality_−ε1/ε2_at_633_nm": 0.28, "colour_CIELAB": {"L*": 83, "a*": -4, "b*": 6, "C*": 7}, "sunlight_absorbed_by_an_opaque_piece_percent": 38, "daylight_through_a_10_nm_film_percent": 23, "width_of_hyperbolic_range_eV": 0.0, "absorption_of_a_small_sphere_in_water_um2_per_um3": {"400 to 700 nm": 19, "700 to 1350 nm": 4.4}, "mean_interband_ε2_from_800_to_2500_nm": 45}, "ground_state": {"method": "r²SCAN", "program": "dft", "energy_above_hull_meV_per_atom": 30, "magnetic_order": "none"}, "notes_on_the_results": {"notes": ["The free electrons' plasma energy is 1.97 eV (1.6 along a, 1.6 along b and 2.6 along c). The plasmon is given for light polarised along c, where the crystal conducts best. That polarisation's ε₁ first rises through zero at 0.67 eV, but with an ε₂ of 47 that is too damped to count as a plasmon. The lowest zero that is sharp, or has little loss, is the plasmon at 11.26 eV.", "For light polarised along c, the ε₂ of the transitions between bands is already over 1 at 0.3 eV, the lowest energy that is looked at, so no onset is given. A clear window, in which it stays under 1 just above the plasmon, is looked for only where the plasmon lies under 5 eV.", "At 633 nm, depending on the polarisation, it reflects 60% along a, 62% along b and 59% along c, a contrast of 3 points.", "The absorption of a small sphere of it in water has no strong, clear peak between 0.5 and 5 eV, but rises to 107 μm² per μm³ by 5 eV. The sphere's plasmon needs ε₁ near −3.5 and a small ε₂.", "From 0.3 eV, the lowest energy that is looked at, to 0.77 eV, ε₁ is negative for one polarisation and positive for another, and that is the widest of several such stretches. But to count as hyperbolic it has to be larger in size than ε₂ in both, and no such range is 0.05 eV wide. Within that stretch it comes nearest at 0.30 eV, where ε is 13 + 102i along a, 38 + 151i along b and −42 + 113i along c."]}, "run_times": {"this_property": ["r²SCAN single point with independent-particle optics (16 atoms, 140 k-points, 70-point k-mesh for the optics, 353 bands, k·p interpolation between the k-points): 3.0 min on 16 vCPUs (Intel Xeon)."]}}